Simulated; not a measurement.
{"formula": "Zr0.938V0.062O2", "space_group": "P2_1/c", "property": "random alloy", "of": {"alloy": "Zr1-xVxO2", "x": 0.062}, "method": {"name": "r²SCAN on a special quasirandom cell of 48 atoms, at 0 K and without the entropy of mixing; the gap is HSE06's without spin–orbit coupling, from that cell's highest filled level to its lowest empty one", "program": "The DFT code, and icet 4.0 for the arrangement", "known_error": "In our tests on seven magnetic oxides of Ti or V, HSE06's gap was 0.9 to 2.2 eV wider than the measured one."}, "notes": ["The gap is that of one small arrangement, whose outermost levels may lie on a few atoms, so it can differ in a larger cell.", "In our tests two codes' mixing energies differed by up to 1.3 meV per atom, which here would be 0.07 eV in the interaction parameter.", "Without a U, r²SCAN's gap in a compound with moments on an open d shell can be several times too narrow, or missing.", "HSE06 can hold up the moments of an open d shell, and open a false gap in a compound that is really a metal, or make a real gap far too wide.", "r²SCAN can choose the wrong magnetic order for an end member, or give one to a crystal that really has none.", "The cell holds a single V atom, so it shows an isolated impurity and no clusters.", "The distances are means over each shared site's 7 nearest atoms.", "The formation energy is relative to ω-Zr (lower in r²SCAN than its usual form), bcc V and O₂ molecules."], "structure": {"cell": {"a": 5.13, "b": 5.198, "c": 5.327, "beta": 99.31}, "sites": [[{"Zr": 0.938, "V": 0.062}, "4e", 0.2243, 0.0428, 0.2902], ["O", "4e", 0.0501, 0.7435, 0.5248], ["O", "4e", 0.4339, 0.1726, 0.6509]], "relaxed_in": "r²SCAN", "starting_structure": "one between the relaxed ZrO2 and VO2, both begun in the structure of ZrO2, which is a measured one from the Crystallography Open Database"}, "values": {"band_gap_eV": 3.14, "mixing_energy_meV_per_atom": 14.1, "interaction_parameter_eV_per_shared_site": 0.722, "formation_energy_eV_per_atom": -3.654, "net_spin_moment_μB_per_atom": 0.02, "mean_sizes_of_spin_moments_in_atomic_spheres_μB": {"V": 0.8}, "density_g_per_cm3": 5.72, "volume_Å3_per_atom": 11.68, "volume_above_vegards_law_percent": 0.5, "mean_nearest_neighbour_distances_Å": {"Zr–O": 2.16, "V–O": 2.09}}, "ground_state": {"method": "r²SCAN", "program": "dft", "energy_above_hull_meV_per_atom": 19}, "notes_on_the_results": {"notes": ["Among measured and predicted phases the hull is of ZrO2 (P2_1/c), V9O17 (P-1) and V6O13 (C2/m), and lies 5 meV per atom below the end members in this structure, from which the mixing energy is taken.", "The cell's spins were started in the ferromagnetic order that was found for VO2. No other start was tried, so a lower state may exist, and a real alloy's spins may be disordered. The mixing energy is taken from each end member's own lowest state, which for ZrO2 has no moments.", "One atom has most of the cell's spin, so the net moment is an isolated impurity's, and tells of no order.", "The structure is the supercell's average, in ZrO2's symmetry, and the atoms lie up to 0.14 Å from its sites. A learned potential took the relaxation's first steps, and DFT finished it.", "Another structure of this formula, one from the Materials Project in space group P1, lies 1 meV per atom below the crystal, which counts as a tie, and has nearly the same volume."]}, "run_times": {"this_property": ["r²SCAN single point, 8 runs (12 atoms): from 11 s (72 k-points, spin-polarised) to 58 s (160 k-points, spin-polarised, light settings) on 4 vCPUs, summing to 3.7 min.", "r²SCAN single point, 12 runs (spin-polarised): from 8 s (12 atoms, 160 k-points, light settings) to 8.3 min (48 atoms, 180 k-points) on 16 vCPUs (AMD EPYC), summing to 11 min.", "r²SCAN relaxation (12 atoms, 72 k-points, 5 steps): 11 s on 4 vCPUs (Intel Xeon).", "r²SCAN relaxation, 4 runs (spin-polarised): from 23 s (12 atoms, 320 k-points, 7 steps) to 4.3 min (48 atoms, 80 k-points, 6 steps) on 16 vCPUs (AMD EPYC), summing to 5.7 min.", "r²SCAN single point with band energies, 7 runs: from 6 s (12 atoms, 72 k-points, bands at 148 k-points) to 11 min (48 atoms, 180 k-points, bands at 96 k-points, spin-polarised) on 16 vCPUs, summing to 20 min.", "r²SCAN single point with band energies, 2 runs (12 atoms, 72 k-points): 5 s (bands at 31 k-points) and 10 s (bands at 10 k-points) on 4 vCPUs (Intel Xeon).", "The learned potential PET-OMat, first guess at the structure, which DFT may not use (12 atoms): 19 s on 4 vCPUs (AMD EPYC).", "The learned potential PET-OMat, relaxations of the shaken end members, with the choice of their supercell (48 atoms): 36 s on 4 vCPUs (AMD EPYC).", "icet and the learned potential PET-OMat, search for a special quasirandom structure, and its relaxation to start DFT from (48 atoms): 44 s on 4 vCPUs (AMD EPYC).", "HSE06 single point with band energies (48 atoms, 18 k-points, bands at 1 k-point, spin-polarised): 3.6 min on 32 vCPUs (AMD EPYC).", "Together these used 12 vCPU-hours.", "Its runs, timed or not, include those on its pure end members."]}}